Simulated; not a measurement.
{"formula": "Zr2NiP2", "space_group": "P6_3/mmc", "property": "Seebeck coefficient against doping and temperature", "of": {"carriers": "holes"}, "method": {"name": "Boltzmann equation at a constant relaxation time, on r²SCAN's bands with spin–orbit coupling", "program": "The DFT code and BoltzTraP2 26.3.1", "known_error": "In our tests on six undoped semimetals at 300 K, it had the wrong sign in four, and missed the measured coefficients by 9 to 177 μV/K. In later tests with the DFT code on ScAs and WSi₂, whose bands overlap by over 1 eV, it had the right signs, and missed their small coefficients by up to 7 μV/K. Our only test on a doped crystal whose bands overlap by over 0.1 eV in r²SCAN was Cu₃SbSe₄, which is really a semiconductor, and there it missed measured coefficients by up to 340 μV/K. Our checks add no k-points between the lines that a note describes, so a value can occasionally be off by several times what they show, above all where many bands cross near an edge, as in a supercell."}, "notes": ["Each mass is that of one parabolic band with as many holes and the same conductivity or Seebeck coefficient. Those are of the holes alone, and count the undoped crystal's own among them.", "The values without an axis are for grains of all orientations side by side.", "While one sign of carrier conducts, the coefficient depends on how the relaxation time changes with energy, and not on its length. The second set of values has scattering in proportion to the density of states, which in doped crystals missed measurements by more, nearly always falling short, and sometimes had the wrong sign. Among undoped semimetals it had the measured sign in CoSi, NbP, NbAs, TaAs and ScAs, but on r²SCAN's bands not in Fe₂VAl.", "Doping only moves the Fermi level in the static crystal's bands, which is crude at 10²¹ per cm³. Phonon drag and polarons are left out, and whether the crystal can be so doped or so heated isn't calculated."], "caution": "Some of these results are doubtful; see the notes after them.", "structure": {"cell": {"a": 3.753, "c": 13.162}, "sites": [["Zr", "4f", "1/3", "2/3", 0.6102], ["Ni", "2b", 0, 0, 0.25], ["P", "2a", 0, 0, 0], ["P", "2c", "1/3", "2/3", 0.25]], "relaxed_in": "r²SCAN", "starting_structure": "a calculated one from the Materials Project"}, "values": {"net_doping_per_cm3": [1e+18, 1e+19, 1e+20, 1e+21], "seebeck_coefficient_microvolt_per_K": {"300 K": [-12, -12, -11, 2], "600 K": [-22, -22, -20, -2], "900 K": [-29, -29, -27, -7]}, "seebeck_coefficient_with_scattering_by_density_of_states_microvolt_per_K": {"300 K": [-17, -17, -18, -11], "600 K": [-21, -21, -21, -7], "900 K": [-17, -17, -17, -6]}, "seebeck_coefficient_by_axis_microvolt_per_K": {"a": {"300 K": [-11, -10, -9, 4], "600 K": [-17, -17, -16, 2], "900 K": [-20, -20, -18, 1]}, "c": {"300 K": [-16, -16, -15, -4], "600 K": [-34, -34, -32, -14], "900 K": [-48, -48, -46, -24]}}, "conductivity_over_relaxation_time_1e18_per_ohm_m_s": {"300 K": [110, 110, 110, 110], "600 K": [120, 120, 120, 110], "900 K": [130, 130, 130, 120]}, "conductivity_over_relaxation_time_by_axis_1e18_per_ohm_m_s": {"a": {"300 K": [120, 120, 120, 110], "600 K": [130, 120, 120, 120], "900 K": [130, 130, 130, 130]}, "c": {"300 K": [100, 100, 100, 91], "600 K": [110, 110, 110, 96], "900 K": [120, 120, 120, 100]}}, "undoped_seebeck_coefficient_microvolt_per_K": {"300 K": -12, "600 K": -22, "900 K": -29}, "undoped_seebeck_coefficient_with_scattering_by_density_of_states_microvolt_per_K": {"300 K": -16, "600 K": -21, "900 K": -17}, "undoped_seebeck_coefficient_by_axis_microvolt_per_K": {"a": {"300 K": -11, "600 K": -17, "900 K": -20}, "c": {"300 K": -16, "600 K": -34, "900 K": -48}}, "undoped_conductivity_over_relaxation_time_1e18_per_ohm_m_s": {"300 K": 110, "600 K": 120, "900 K": 130}, "undoped_conductivity_over_relaxation_time_by_axis_1e18_per_ohm_m_s": {"a": {"300 K": 120, "600 K": 130, "900 K": 130}, "c": {"300 K": 100, "600 K": 110, "900 K": 120}}, "undoped_carriers_of_each_sign_per_cm3": {"300 K": 7.7e+20, "600 K": 8.6e+20, "900 K": 9.8e+20}, "fermi_level_below_the_valence_band_top_eV": {"300 K": [0.38, 0.38, 0.39, 0.48], "600 K": [0.38, 0.38, 0.39, 0.47], "900 K": [0.38, 0.38, 0.39, 0.47]}, "conductivity_mass_in_electron_masses": {"300 K": [0.64, 0.64, 0.64, 0.69], "600 K": [0.65, 0.65, 0.66, 0.7], "900 K": [0.67, 0.67, 0.68, 0.7]}, "seebeck_mass_in_electron_masses": {"300 K": [1.0, 1.0, 1.1, 1.6], "600 K": [1.1, 1.1, 1.2, 1.5], "900 K": [1.2, 1.2, 1.2, 1.4]}, "highest_power_factor_over_relaxation_time_1e10_W_per_m_K2_s": {"300 K": null}, "doping_at_that_power_factor_per_cm3": {"300 K": null}, "seebeck_coefficient_at_that_power_factor_microvolt_per_K": {"300 K": null}, "overlap_of_these_bands_eV": 0.72}, "ground_state": {"method": "r²SCAN", "program": "dft", "energy_above_hull_meV_per_atom": 0, "magnetic_order": "none"}, "notes_on_the_results": {"notes": ["The undoped crystal's own electrons and holes change the coefficient by 10 μV/K or more up to 10²¹ per cm³ at 300 K, up to 10²¹ at 600 K and up to 10²¹ at 900 K, and the second set's often at heavier doping and lower temperature too. Those values, of which some even have their sign reversed, hang on the overlap, and on giving electrons and holes the same relaxation time. r²SCAN can close a real gap. HSE06 gives these bands no gap.", "The bands have an overlap of 0.72 eV, against an overlap of 0.73 eV without spin–orbit coupling. A narrow gap or an overlap can change much with the method, and these results with it.", "The sums count the calculated bands' states within 1.2 eV of the band edges, with BoltzTraP2's limit on the Fermi function's argument (fd._FD_XMAX) set to 60. For the second set, our script finds the mean squared velocity at each energy in bins of 0.005 meV, on up to eight randomly shifted k-meshes.", "BoltzTraP2 interpolated the bands from 1,994 k-points that symmetry leaves distinct, and misses further points in and around the overlap by about 3 meV. The crystal's lattice planes lie up to 13.2 Å apart, so each k-point near a band edge was put on a line of 12 across the zone, at right angles to those planes. As a check, the sums were repeated with lines of half as many, and with a Fourier series that is smoother from one line to the next, and on a coarser mesh of the interpolated bands, each time with other random shifts. That changes the given tables of Seebeck coefficients and conductivities by 2% or less, with a coefficient's size taken as at least 86 μV/K and at most 500. Any that it changes by over 5%, or doesn't give, is null, as is an axis's coefficient wherever its conductivity is. So is any mass or power factor that rests on one, or itself changes by over 10%, or whose best doping isn't settled.", "If the real crystal has a gap, even HSE06 may leave it too narrow or closed, since the structure was relaxed without one, which can move the bonds that set it.", "The undoped values hang on the overlap, and the coefficient above all on the assumption that electrons and holes have the same relaxation time.", "The highest power factor is sought among the dopings of 10¹⁷ to 10²¹ per cm³ that give the coefficient the carriers' own sign, and leave the Fermi level within 0.5 eV of the overlap. At 600 and 900 K there is no such doping."]}, "run_times": {"this_property": ["r²SCAN+SOC single point with band energies, 10 runs (10 atoms, 484 k-points): from 15 s (bands at 28 k-points) to 1.9 min (bands at 227 k-points) on 16 vCPUs, summing to 8.8 min.", "BoltzTraP2, band interpolation and Boltzmann transport, 4 runs (10 atoms, 15 bands): from 95 s to 2.4 min (both of those: 1,994 irreducible k-points) on 4 vCPUs, summing to 8.0 min.", "Together these used 2.9 vCPU-hours."]}}